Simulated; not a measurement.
{"formula": "Sc2GeAt2", "space_group": "R-3m", "property": "relaxed structure and formation energy", "method": {"name": "r²SCAN+rVV10", "program": "our DFT code", "known_error": "On layered crystals in our tests, it missed measured formation enthalpies by 0.08 eV per atom and volumes by 1.9% on average."}, "notes": ["A learned potential took the relaxation's first steps, and DFT finished it. No distortion of lower symmetry was looked for, except any that an order of spins or orbitals brings, so the crystal may be unstable against one.", "The values with spin–orbit coupling rest on a further run, with no atom moved. All the others leave it out. In our tests on six compounds, our DFT code and VASP differed by 0.01 eV per atom on average in the coupling's effect on the formation energy. The states at the Fermi level that it has with the coupling are averaged over about 0.1 eV.", "The hull is built from a list of measured and predicted phases of these elements, in the same method. Most of those were relaxed by a learned potential and then loosely by DFT, which in a few left the potential's cell as it was.", "Our list of phases has no other structure of this formula, so none was compared.", "Nearly all the compounds of At from which the hull is built are copies of like elements' compounds, so a missing competing phase is likelier than usual.", "Spin–orbit coupling, left out unless a result names it, is strong in At. In our r²SCAN tests it raised four astatides' formation energies by 0.2 eV per At atom, lowered KAtF₄'s by as much, and narrowed the astatides' gaps by up to 0.9 eV.", "Astatine has no stable isotope, so this crystal is radioactive.", "With spin–orbit coupling a gap in r²SCAN+rVV10 is usually too narrow, so it needn't be nearer the real one than the gap without."], "caution": "Some of these results are doubtful; see the notes after them.", "structure": {"cell": {"a": 4.053, "c": 31.29}, "sites": [["Sc", "6c", 0, 0, 0.3789], ["Ge", "3a", 0, 0, 0], ["At", "6c", 0, 0, 0.2238]], "relaxed_in": "r²SCAN+rVV10", "before_relaxation": {"source": "a guess, made by putting other elements into another crystal's structure, with its cell estimated from like compounds, by learned potentials and a fit to DFT's volumes", "space_group": "R-3m", "cell": {"a": 4.044, "c": 33.161}, "sites": [["Sc", "6c", 0, 0, 0.3772], ["Ge", "3a", 0, 0, 0], ["At", "6c", 0, 0, 0.227]]}}, "values": {"formation_energy_eV_per_atom": -1.089, "energy_above_hull_meV_per_atom": 0, "band_gap_eV": 0.14, "gap_is_direct": false, "least_direct_gap_eV": 0.92, "density_g_per_cm3": 6.52, "volume_Å3_per_atom": 29.68, "magnetic_order": "none", "formation_energy_with_spin_orbit_eV_per_atom": -1.01, "band_gap_with_spin_orbit_eV": 0.0, "states_at_fermi_level_with_spin_orbit_per_eV_per_atom": 0.15, "dimensions_of_bonding": 2, "is_polar": false, "nearest_neighbours_Å": {"Sc–Ge": 2.74, "Sc–At": 3.08}, "neighbours": {"Sc": "3 Ge at 2.74 Å, 3 At at 3.08 Å and 3 Sc at 3.69 Å", "Ge": "6 Sc at 2.74 Å [octahedron, angles 85 to 95°]", "At": "3 Sc at 3.08 Å"}, "lowest_mixture_of_other_formulas": [{"formula": "ScAt3", "space_group": "R-3", "share_of_atoms": 0.533, "formation_energy_eV_per_atom": -1.157, "structure_is_by_analogy": true}, {"formula": "Sc4Ge3", "space_group": "I-43d", "share_of_atoms": 0.467, "formation_energy_eV_per_atom": -0.948, "structure_is_from": "OQMD"}], "energy_above_that_mixture_meV_per_atom": -30}, "notes_on_the_results": {"notes": ["With a gap as narrow as this crystal's, r²SCAN+rVV10 can put the wrong valley lowest, as it does in Ge.", "The strongest bonds, judged by their lengths, form layers, and the shortest contact between those is At–At at 4.27 Å.", "The formation energy is relative to hcp Sc (ferromagnetic in r²SCAN+rVV10, unlike the real metal; the moments lower that metal by about 40 meV per Sc atom), diamond Ge and solid At₂ (a calculated form, as the solid has never been made).", "The relaxed crystal is itself among the listed phases, one built by analogy with a form of Y₂GeI₂.", "No moments survive from a start with parallel spins.", "The band gap is indirect, from Γ to the zone-boundary point k = (0.5, 0, 0.5). The least direct gap lies at the zone-boundary point k = (0.5, 0, 0.5). Here k is in the reciprocal axes of the conventional cell.", "With spin–orbit coupling it has no gap, as the valence and conduction bands overlap by at least 0.35 eV.", "In r²SCAN+rVV10, a gap as narrow as this crystal's is often half the real one, or less."]}, "run_times": {"relaxation_and_ground_state": ["The learned potential PET-MAD, first guess at the structure, which DFT may not use (5 atoms): 11 s on 4 vCPUs (Intel Xeon).", "Our DFT code, r²SCAN+rVV10 single point, 5 runs (5 atoms): from 6 s (100 k-points, light settings) to 45 s (100 k-points, spin-polarised) on 4 vCPUs (Intel Xeon), summing to 90 s.", "Our DFT code, r²SCAN+rVV10 relaxation (5 atoms, 144 k-points, 20 steps): 3.9 min on 4 vCPUs (Intel Xeon).", "Our DFT code, r²SCAN+rVV10 relaxation (5 atoms, 338 k-points, 2 steps): 13 s on 16 vCPUs (Intel Xeon).", "Our DFT code, r²SCAN+rVV10 single point with band energies, 2 runs (5 atoms, 169 k-points): 28 s (bands at 8 k-points) and 30 s (bands at 89 k-points) on 4 vCPUs (Intel Xeon).", "Our DFT code, r²SCAN+rVV10+SOC single point with band energies (5 atoms, 100 k-points, bands at 8 k-points): 62 s on 4 vCPUs (Intel Xeon).", "Our DFT code, r²SCAN+rVV10+SOC single point with density of states (5 atoms, 144 k-points, 1,152-point k-mesh for the density of states): 41 s on 16 vCPUs (Intel Xeon).", "Together these used 45 vCPU-minutes."]}}